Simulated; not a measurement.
{"formula": "Zn3MnFe8O16", "space_group": "P-4m2", "property": "lattice thermal conductivity", "of": {"temperature_K": 300}, "method": {"name": "the phonons' Boltzmann equation with three-phonon, four-phonon and isotope scattering but none by spins, and wave-like tunnelling between branches, on forces from r²SCAN+U", "program": "The DFT code, phono3py 4.13 and FourPhonon 1.3, with our own scripts for the force constants", "known_error": "In our test of r²SCAN near 300 K on 44 crystals that are bonded in three dimensions, it lay typically 13% above single crystals' measured values and 50% above polycrystals', and one in ten was off by a factor of 2. None of those was a metal or a magnet, or held hydrogen."}, "notes": ["The conductivity is a mean over directions, for the perfect lattice as it is at 0 K, whether or not that survives to this temperature.", "The force constants were fitted to the forces in 26 randomly displaced supercells, with Born charges found by perturbation theory with PBEsol+U, on the crystal as relaxed in that, with a U of 3.5 eV on Fe and 3.9 eV on Mn.", "The forces are those of the antiferromagnetic state that was calculated, at 0 K. Heat that the spins carry is left out, and so is their scattering of phonons. That scattering would lower the lattice's part, above all where the spins are disordered. In our test at 300 K, MnF₂, MnO and MnTe, and NiO and Fe₂O₃ with a U, came out at 0.7 to 1.4 times their measured conductivities, but Cr₂O₃ at 3.4 times.", "The strongest bonds set the cubic forces' share, which says little of a loosely held atom.", "The carriers' medians are weighted by the heat that each mode carries, and that of the free path needn't be the product of the other two. These medians follow whichever modes still carry the heat, so more scattering can raise them.", "Branches are counted from the lowest at each wavevector.", "The phonons' mesh has 245 wavevectors, and a listed mode's share of the heat is that of all its equivalent wavevectors together. The modes nearest Γ also stand for the longer waves that the mesh misses, so their shares, and those of the lowest frequencies, depend on the mesh.", "Tunnelling between branches is in the conductivity, and is left out of the shares of the heat and of the medians.", "The crystal is taken as perfectly ordered, and any mixing of its elements on one kind of site, as in a solid solution, would usually lower the conductivity, and greatly if their masses differ widely.", "But for a few atoms, the crystal's cell is nearly 2 copies of a smaller one.", "The smaller cell's bands and phonon branches are folded into this one's zone, so a gap may be direct, or a state or mode lie at Γ, only by that folding.", "An element's sites are numbered in the order in which the structure lists them.", "The heat capacity and the diffusivity too are the vibrations' alone.", "Wavevectors q are in the reciprocal axes of the conventional cell.", "The remaining notes are on the crystal's structure and ground state.", "In our tests on oxides, the gap in r²SCAN with a U missed measured ones by 0.5 eV on average, and was about as often too wide as too narrow.", "r²SCAN+U can choose the wrong magnetic order, or give one to a crystal that really has none."], "values": {"conductivity_W_per_m_K": 18, "conductivity_by_axis_W_per_m_K": {"a": 18, "b": 18, "c": 18}, "isotopically_pure_conductivity_W_per_m_K": 18, "conductivity_in_100_nm_grains_W_per_m_K": 7.6, "frequency_below_which_heat_is_carried_in_100_nm_grains_cm-1": {"50%": 88, "90%": 230}, "percent_of_heat_by_the_lowest_three_branches_in_100_nm_grains": 67, "lattice_thermal_diffusivity_mm2_per_s": 6.1, "isochoric_heat_capacity_MJ_per_m3_K": 2.98, "heat_carriers": {"median_free_path_nm": 170, "median_speed_km_per_s": 3.7, "median_lifetime_ps": 32, "percent_of_heat_capacity_that_carries_half_the_heat": 0.38}, "frequency_below_which_heat_is_carried_cm-1": {"50%": 64, "90%": 121}, "percent_of_heat_by_frequency_cm-1": {"0 to 50": 30, "50 to 75": 30, "75 to 100": 23, "100 to 125": 8, "125 to 150": 2, "150 to 175": 1, "175 to 200": 1, "200 to 225": 1, "over 225": 5}, "percent_of_heat_by_branch": {"1": 24, "2": 34, "3": 26, "4": 5, "5": 2, "6": 0, "7 to 84": 9}, "modes_that_carry_the_most_heat": [{"branch": 3, "at": "q = (1/7, 0, 0)", "equivalent_wavevectors": 4, "frequency_cm-1": 59, "speed_km_per_s": 7.2, "lifetime_ps": 68, "percent_of_heat": 8.2}, {"branch": 2, "at": "q = (1/7, 0, 0)", "equivalent_wavevectors": 4, "frequency_cm-1": 33, "speed_km_per_s": 4.1, "lifetime_ps": 180, "percent_of_heat": 6.9}, {"branch": 3, "at": "q = (1/7, 0, 1/5)", "equivalent_wavevectors": 8, "frequency_cm-1": 83, "speed_km_per_s": 7.1, "lifetime_ps": 32, "percent_of_heat": 6.4}, {"branch": 2, "at": "q = (1/7, 0, 1/5)", "equivalent_wavevectors": 8, "frequency_cm-1": 40, "speed_km_per_s": 3.5, "lifetime_ps": 73, "percent_of_heat": 3.6}, {"branch": 2, "at": "q = (1/7, 1/7, 1/5)", "equivalent_wavevectors": 8, "frequency_cm-1": 56, "speed_km_per_s": 3.9, "lifetime_ps": 66, "percent_of_heat": 3.6}, {"branch": 3, "at": "q = (0, 0, 1/5)", "equivalent_wavevectors": 2, "frequency_cm-1": 54, "speed_km_per_s": 6.8, "lifetime_ps": 62, "percent_of_heat": 3.3}, {"branch": 1, "at": "q = (1/7, 1/7, 0)", "equivalent_wavevectors": 4, "frequency_cm-1": 45, "speed_km_per_s": 3.9, "lifetime_ps": 100, "percent_of_heat": 3.0}, {"branch": 1, "at": "q = (0, 0, 1/5)", "equivalent_wavevectors": 2, "frequency_cm-1": 32, "speed_km_per_s": 4.0, "lifetime_ps": 160, "percent_of_heat": 3.0}], "heat_capacity_weighted_anharmonic_linewidth_percent_of_frequency": 1.9, "cubic_forces_at_classical_thermal_displacements_percent_of_harmonic": 17, "four_phonon_percent_of_heat_carrying_phonons_scattering": 4, "tunnelling_percent_of_conductivity": 3}, "structure": {"cell": {"a": 5.987, "c": 8.477}, "sites": [["Zn", "1a", 0, 0, 0], ["Zn", "2g", 0, 0.5, 0.249], ["Mn", "1c", 0.5, 0.5, 0.5], ["Fe", "4j", 0.2494, 0, 0.3736], ["Fe", "4k", 0.249, 0.5, 0.8758], ["O", "4j", 0.2313, 0, 0.6148], ["O", "4j", 0.2692, 0, 0.1339], ["O", "4k", 0.2273, 0.5, 0.6373], ["O", "4k", 0.2705, 0.5, 0.1147]], "relaxed_in": "r²SCAN+U (U = 1.7 eV on Mn and 2.5 eV on Fe)", "starting_structure": "a calculated one from the Materials Project"}, "ground_state": {"method": "r²SCAN+U", "program": "dft", "energy_above_hull_meV_per_atom": 0, "magnetic_order": "antiferromagnetic"}, "notes_on_the_results": {"notes": ["The conductivity would be 4% higher without four-phonon scattering, and unchanged in the relaxation-time approximation.", "Our own correction for the longest sound waves, which phono3py's mesh samples poorly, gives 20% of the conductivity.", "The grains' walls are taken to scatter every phonon. The conductivity in grains includes 0.60 W/(m K) of tunnelling, which was calculated again with the walls' scattering added to the modes' widths.", "Tunnelling isn't calculated again for the mean values without four-phonon scattering and with one isotope of each element, but is held at 0.59 W/(m K).", "By the fitted force constants, the lowest optical mode at Γ is 116 cm⁻¹, moving the atoms mostly perpendicular to c, with 69% of its kinetic energy on Fe (41% on Fe2 and 27% on Fe1) and 16% on O; and the lowest mode of the waves that double the cell, at Z, is 74 cm⁻¹, moving the atoms mostly perpendicular to c, with 46% of its kinetic energy on Fe (37% on Fe2), 31% on Zn (15% on Zn1 and 15% on Zn2) and 22% on O. A mode can be low because its atoms are heavy, so these shares needn't show which atom is held most loosely.", "A separate calculation of its harmonic spectrum, by frozen waves, found no imaginary mode at its own wavevectors."]}, "run_times": {"this_property": ["Drawing of randomly displaced supercells: 4 s on 4 vCPUs (AMD EPYC).", "r²SCAN+U single point, 3 runs (spin-polarised): from 5 s (224 atoms, 3 k-points) to 8 s (280 atoms, 4 k-points) on one H100 GPU, summing to 21 s.", "r²SCAN+U single point, 20 runs (spin-polarised): from 55 s (168 atoms, 4 k-points) to 15 min (280 atoms, 8 k-points) on 16 vCPUs, summing to 80 min.", "r²SCAN+U single point, 7 runs (spin-polarised): from 2.5 min (168 atoms, 3 k-points) to 11 min (224 atoms, 2 k-points) on 4 vCPUs, summing to 32 min.", "PBEsol+U single point (56 atoms, 16 k-points, spin-polarised): 11 s on 16 vCPUs (AMD EPYC).", "PBEsol+U single point (56 atoms, 100 k-points, spin-polarised): 2.1 min on 4 vCPUs (Intel Xeon 6975P-C).", "PBEsol+U relaxation (56 atoms, 16 k-points, spin-polarised, 5 steps): 2.7 min on 4 vCPUs (Intel Xeon Platinum 8259CL).", "PBEsol+U single point with band energies (56 atoms, 100 k-points, bands at 30 k-points, spin-polarised): 2.9 min on 4 vCPUs (Intel Xeon 6975P-C).", "PBEsol+U single point with band energies (56 atoms, 100 k-points, bands at 6 k-points, spin-polarised): 38 s on 16 vCPUs (AMD EPYC).", "PBEsol+U DFPT permittivity and Born charges with their ground state (56 atoms, 36 k-points, 288-point k-mesh for the field's response in a reduced basis, spin-polarised): 43 min on 32 vCPUs (AMD EPYC).", "phono3py and FourPhonon, phonon Boltzmann transport with three-phonon scattering and randomly sampled four-phonon processes, after a fit of force constants to given forces (28 atoms, 245 three-phonon q-points): 6.1 min on 16 vCPUs (AMD EPYC).", "Together these used 49 vCPU-hours and 21 s of an H100."]}}